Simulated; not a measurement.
{"formula": "Hf4AlC2Bi", "space_group": "P-6m2", "property": "relaxed structure and formation energy", "method": {"name": "r²SCAN", "program": "dft", "known_error": "On alloys and other crystals with few anions or none in our tests, it missed measured formation enthalpies by 0.05 eV per atom and volumes by 1.5% on average. Its competing phases and elements may have used any of our builds. Put on one zero, their energies agreed within 0.13 meV per atom in nine of ten, but about one magnetic run in fifty ended in another state."}, "notes": ["A learned potential took the relaxation's first steps, and DFT finished it. No distortion of lower symmetry was looked for, except any that an order of spins or orbitals brings, so the crystal may be unstable against one.", "The values with spin–orbit coupling rest on a further run, with no atom moved. All the others leave it out.", "The hull is built from a list of measured and predicted phases of these elements, in the same method. Most of those were relaxed by a learned potential and then loosely by DFT, which in a few left the potential's cell as it was.", "In our tests the cohesive energies of 22 transition metals missed by 0.4 eV per atom on average, and a compound carries its elements' errors in proportion.", "Without spin–orbit coupling, which lowers free atoms of Tl, Pb, Bi and Po, the cohesive energy is too high.", "The states at the Fermi level are averaged over about 0.1 eV.", "A label such as Hf1 counts that element's sites, in the structure's order.", "Our list of phases has no other structure of this formula, so none was compared."], "structure": {"cell": {"a": 3.342, "c": 14.312}, "sites": [["Hf", "2g", 0, 0, 0.3305], ["Hf", "2h", "1/3", "2/3", 0.1607], ["Al", "1a", 0, 0, 0], ["C", "2i", "2/3", "1/3", 0.2475], ["Bi", "1d", "1/3", "2/3", 0.5]], "relaxed_in": "r²SCAN", "before_relaxation": {"source": "a calculated one from the Open Quantum Materials Database", "space_group": "P-6m2", "cell": {"a": 3.347, "c": 14.407}, "sites": [["Hf", "2g", 0, 0, 0.3291], ["Hf", "2h", "1/3", "2/3", 0.1602], ["Al", "1a", 0, 0, 0], ["C", "2i", "2/3", "1/3", 0.2461], ["Bi", "1d", "1/3", "2/3", 0.5]]}}, "values": {"formation_energy_eV_per_atom": -0.698, "energy_above_hull_meV_per_atom": 50, "cohesive_energy_eV_per_atom": 6.52, "band_gap_eV": 0.0, "states_at_fermi_level_per_eV_per_atom": 0.26, "unenhanced_sommerfeld_coefficient_mJ_per_K2_per_mol_of_atoms": 0.62, "density_g_per_cm3": 11.68, "volume_Å3_per_atom": 17.31, "magnetic_order": "none", "formation_energy_with_spin_orbit_eV_per_atom": -0.691, "band_gap_with_spin_orbit_eV": 0.0, "states_at_fermi_level_with_spin_orbit_per_eV_per_atom": 0.27, "dimensions_of_bonding": 3, "is_polar": false, "nearest_neighbours_Å": {"Hf–C": 2.27, "Hf–Al": 3.0, "Hf–Bi": 3.1}, "neighbours": {"Hf1": "3 C at 2.27 Å, 3 Bi at 3.10 Å and 9 Hf (3 at 3.10 and 6 at 3.34 Å)", "Hf2": "3 C at 2.29 Å, 3 Al at 3.00 Å and 9 Hf (3 at 3.10 and 6 at 3.34 Å)", "Al": "6 Hf at 3.00 Å", "C": "6 Hf (3 at 2.27 and 3 at 2.29 Å) [CHf₆ octahedron, angles 86 to 95°]", "Bi": "6 Hf at 3.10 Å and 6 Bi at 3.34 Å [anticuboctahedron]"}, "shortest_distances_of_other_pairs_Å": {"Al–Al": 3.34}, "lowest_mixture_of_other_formulas": [{"formula": "Hf6C5", "space_group": "C2/m", "share_of_atoms": 0.412, "formation_energy_eV_per_atom": -1.04, "structure_is_from": "Alexandria"}, {"formula": "Hf2CBi2", "space_group": "R-3m", "share_of_atoms": 0.312, "formation_energy_eV_per_atom": -0.621, "structure_is_from": "Alexandria"}, {"formula": "Hf4Al3", "space_group": "P6/mmm", "share_of_atoms": 0.21, "formation_energy_eV_per_atom": -0.446, "structure_is_from": "the Materials Project"}, {"formula": "Hf6Al7", "space_group": "R-3m", "share_of_atoms": 0.065, "formation_energy_eV_per_atom": -0.489, "structure_is_from": "Alexandria"}], "energy_above_that_mixture_meV_per_atom": 50}, "notes_on_the_results": {"notes": ["Through its 3 C, each Hf shares edges with 3 Hf, and corners with 9 Hf (Hf–C–Hf 93 to 179°). That count leaves out Al and Bi.", "The formation energy is relative to hcp Hf, fcc Al, graphite and rhombohedral Bi.", "No lower state came from starting with parallel spins.", "Its electrons could fill whole bands, but these overlap the next by at least 1.92 eV."]}, "run_times": {"relaxation_and_ground_state": ["The learned potential PET-MAD, first guess at the structure, which DFT may not use (8 atoms): 15 s on 4 vCPUs (AMD EPYC).", "r²SCAN single point, 5 runs (8 atoms): from 12 s (363 k-points, light settings) to 29 s (900 k-points) on 4 vCPUs (AMD EPYC), summing to 95 s.", "r²SCAN relaxation (8 atoms, 363 k-points, 5 steps): 22 s on 4 vCPUs (AMD EPYC).", "r²SCAN relaxation (8 atoms, 900 k-points, 4 steps): 14 s on 16 vCPUs (AMD EPYC).", "r²SCAN single point with band energies (8 atoms, 432 k-points, bands at 150 k-points): 38 s on 4 vCPUs (AMD EPYC).", "r²SCAN single point with density of states (8 atoms, 162 k-points, 1,296-point k-mesh for the density of states): 24 s on 4 vCPUs (AMD EPYC).", "r²SCAN+SOC single point with density of states (8 atoms, 162 k-points, 1,296-point k-mesh for the density of states): 22 s on 16 vCPUs (AMD EPYC).", "Together these used 23 vCPU-minutes."]}}